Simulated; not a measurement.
{"formula": "CaLaPtAu", "space_group": "Amm2", "property": "electric field gradients and quadrupole couplings", "method": {"name": "r²SCAN", "program": "dft", "known_error": "These runs use's own PAW data, which differ from the ground state's."}, "notes": ["The gradients are for atoms at rest. Vzz is the tensor's principal value of largest size. A coupling is the size of eQVzz/h, for the isotope's tabulated quadrupole moment Q (Stone, IAEA, INDC(NDS)-0833, 2021).", "Spin–orbit coupling is left out, which can move the gradients at and beside Pt and Au. In our tests it moved some heavy elements' by next to nothing, and Bi's in Bi₂Se₃ by over half.", "We haven't compared a gradient at Pt with measurement, so the known error doesn't cover it."], "caution": "Some of these results are doubtful; see the notes after them.", "structure": {"cell": {"a": 4.425, "b": 4.024, "c": 11.338}, "sites": [["Ca", "2a", 0, 0, 0], ["La", "2b", 0.5, 0, 0.2756], ["Pt", "2a", 0, 0, 0.7295], ["Au", "2b", 0.5, 0, 0.5559]], "relaxed_in": "r²SCAN", "starting_structure": "a calculated one from the Alexandria database"}, "values": {"sites": {"Ca": {"Vzz_1e21_V_per_m2": 0.63, "asymmetry": 0.83, "isotope": "43Ca", "quadrupole_coupling_size_MHz": 0.625, "highest_NQR_line_MHz": 0.124}, "La": {"Vzz_1e21_V_per_m2": 2.82, "asymmetry": 0.92, "isotope": "139La", "quadrupole_coupling_size_MHz": 14.0, "highest_NQR_line_MHz": 2.73}, "Pt": {"Vzz_1e21_V_per_m2": -20.9, "asymmetry": 0.76}, "Au": {"Vzz_1e21_V_per_m2": -8.55, "asymmetry": 0.57, "Vzz_axis": "along a", "isotope": "197Au", "quadrupole_coupling_size_MHz": 113, "highest_NQR_line_MHz": 59.5}}}, "ground_state": {"method": "r²SCAN", "program": "dft", "energy_above_hull_meV_per_atom": 28, "magnetic_order": "none"}, "notes_on_the_results": {"notes": ["By Löwdin's projections in the DFT code, Au's d orbitals hold 9.65 electrons, and dxy + dx²−y² − (dxz + dyz)/2 − dz² is −0.02, with z along the axis of Vzz. These counts move charge from anions to cations, so they compare only between sites with like neighbours, and to about 0.03 electron. A positive imbalance makes Vzz more positive, but uneven p orbitals, which aren't counted, often outweigh it.", "The gradient at Pt is what is left of large parts that cancel.", "The gradient at Au is less sure than the known error says. Those of linear gold(I) were 11 to 38% too small, and those of square-planar gold(III) up to 1.9 mm/s off, most of all where the measured one is near zero.", "At Ca, La and Pt, a coarser mesh of k-points may change the gradient by up to a quarter, or by 0.04 × 10²¹ V/m² where it is small.", "Where the asymmetry is near 1, Vzz's sign and axis say little."]}, "run_times": {"this_property": ["r²SCAN single point with electric field gradients (4 atoms, 10,164 k-points): 95 s on 16 vCPUs (Intel Xeon).", "r²SCAN single point with electric field gradients on a coarser k-mesh as a check (4 atoms, 3,900 k-points): 2.5 min on 4 vCPUs (Intel Xeon).", "r²SCAN single point (4 atoms, 2,112 k-points): 61 s on 4 vCPUs (AMD EPYC).", "Together these used 40 vCPU-minutes."]}}